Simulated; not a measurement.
{"formula": "Zr2CoPt3Si4", "space_group": "P-4m2", "property": "a calculation that gave no result", "of": {"calculation": "a calculation of field gradients", "settings": {"element": "Pt", "spin_orbit": false}}, "method": {"name": "a calculation of field gradients, for the crystal as relaxed in r²SCAN", "program": "dft"}, "notes": ["The remaining notes are on the crystal's structure and ground state.", "r²SCAN puts the magnetic metals Cr, Fe and Co too low in energy beside many of their compounds, so one that has been made can seem unstable, most of all where that element is among its competing phases.", "r²SCAN can give a metal moments that are too large, or that the real one lacks, and can choose the wrong order."], "structure": {"cell": {"a": 3.821, "c": 10.63}, "sites": [["Zr", "2g", 0, 0.5, 0.2184], ["Co", "1a", 0, 0, 0], ["Pt", "1b", 0.5, 0.5, 0], ["Pt", "2g", 0, 0.5, 0.6412], ["Si", "1c", 0.5, 0.5, 0.5], ["Si", "1d", 0, 0, 0.5], ["Si", "2g", 0, 0.5, 0.8644]], "relaxed_in": "r²SCAN", "starting_structure": "a calculated one from the Alexandria database"}, "ground_state": {"method": "r²SCAN", "program": "dft", "energy_above_hull_meV_per_atom": 26, "magnetic_order": "antiferromagnetic"}, "notes_on_the_results": {"notes": ["The electrons settled in another state when they were calculated again."]}, "run_times": {"this_calculation": ["r²SCAN single point with electric field gradients, 5 runs (20 atoms, spin-polarised, 800 eV cutoff): from 2.5 min (300 k-points) to 7.0 min (576 k-points) on 16 vCPUs, summing to 22 min."]}}